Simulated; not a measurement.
{"formula": "Fe3Al2Si3O12", "space_group": "Ia-3d", "property": "relaxed structure and ground state", "method": {"name": "vdW-DF2", "program": "VASP 6.6.1", "in_general": "The crystal is relaxed with density functional theory in VASP, a plane-wave PAW code, using vdW-DF2, a nonlocal van der Waals functional, with spin. DFT starts from a learned potential's guess (PET-MAD or PET-OMat) where that lies near the starting structure, and from the starting structure too where the guess goes far. A few collinear magnetic orders are tried wherever a moment survives, and the relaxation keeps the starting symmetry unless such an order lowers it. All this is at 0 K, for perfectly ordered crystals, without zero-point energy, spin–orbit coupling or a Hubbard U. VASP gives the energies, forces and stresses, and our own optimiser moves the atoms and the cell, with the stress corrected for the finite cutoff.", "caveats": ["This functional's exchange is a GGA's, which makes a magnetic insulator's gap far too narrow, or closes it. In our test rev-vdW-DF2 gave NiCl₂ 1.0 eV, where HSE06 gave 4.2."]}, "notes": ["This functional's exchange is a GGA's, which makes a magnetic insulator's gap far too narrow, or closes it. In our test rev-vdW-DF2 gave NiCl₂ 1.0 eV, where HSE06 gave 4.2."], "structure": {"cell": {"a": 11.796}, "sites": [["Fe", "24c", 0.125, 0, 0.25], ["Al", "16a", 0, 0, 0], ["Si", "24d", 0.375, 0, 0.25], ["O", "96h", 0.0339, 0.0462, 0.6529]], "relaxed_in": "vdW-DF2", "starting_structure": "a measured one from the Crystallography Open Database", "before_relaxation": {"space_group": "Ia-3d", "cell": {"a": 11.525}, "sites": [["Fe", "24c", 0.125, 0, 0.25], ["Al", "16a", 0, 0, 0], ["Si", "24d", 0.375, 0, 0.25], ["O", "96h", 0.034, 0.049, 0.6528]]}}, "values": {"volume_Å3_per_atom": 10.26, "density_g_per_cm3": 4.03, "formation_energy_eV_per_atom": -2.486, "band_gap_eV": 0.2, "least_direct_gap_eV": 0.2, "magnetic_order": "antiferromagnetic", "net_spin_moment_μB_per_formula_unit": 0.0, "largest_atomic_spin_moment_μB": 3.45}, "measured": ["Measured at 293 K: a = 11.525 Å (Physics and Chemistry of Minerals 19, 121, 1992; COD 9006109). That crystal was made under high pressure. The relaxed volume is 7.2% larger. In the measured cell, the relaxed fractional coordinates put every atom within 0.04 Å of its measured place."], "notes_on_the_results": {"notes": ["Relaxed Fe₃Al₂Si₃O₁₂: space group Ia-3d, 80 atoms in the primitive cell, 10.26 Å³ per atom, 4.03 g/cm³", "Neighbours: Fe has 8 O (4 at 2.26 and 4 at 2.46 Å). Al has 6 O at 1.93 Å [AlO₆ octahedron]. Si has 4 O at 1.66 Å [SiO₄ tetrahedron, angles 99 to 115°]. O has 1 Si at 1.66 Å, 1 Al at 1.93 Å (Si–O–Al 133°) and 2 Fe at 2.26 and 2.46 Å. The shortest Fe–Si distance is 2.95 Å, Fe–Al 3.30 Å, Al–Si 3.30 Å, Fe–Fe 3.61 Å and Si–Si 3.61 Å.", "Formation energy: −2.486 eV per atom, from ferromagnetic bcc Fe (space group Im-3m), fcc Al (space group Fm-3m), Si (space group Fd-3m) and O₂ molecules.", "Magnetism: antiferromagnetic, with no net moment. Spins are opposed in half of the Fe–Fe pairs at 3.61 Å. The spins form alternating (111) layers, 1.7 Å apart. The moments within atomic spheres, whose radii are about 0.4 of each atom's shortest bond and so grow with it, are Fe ±3.45 and ±3.41; O ±0.06 and 0.00 μB. A doubled cell would be over our limit of 80 atoms, so spins that are one cell apart were parallel in every start.", "This is the lowest state found from seven collinear starts. On the structure relaxed from parallel spins, rougher runs with fewer k-points give the states these energies in meV per Fe, by the share of Fe–Fe pairs that are opposed: 2/3 at 3.61 Å, 1/3 at 5.52 Å and all at 5.90 Å, −11.3; this order (half at 3.61 Å, half at 5.52 Å and none at 5.90 Å), −10.3; 2/3 at 3.61 Å, 2/3 at 5.52 Å and none at 5.90 Å, −7.7; half at 3.61 Å, half at 5.52 Å and all at 5.90 Å, −6.7; parallel, 0. With each relaxed and with the full k-points, this state lies 12.8 meV per Fe below parallel spins. The order that is lowest in the list ends 1.5 meV per Fe above this one. The list leaves out further states, from −6.1 up.", "This order shifts atoms by up to 0.05 Å, which is averaged out in the structure above. Before that averaging, half of Fe has 8 O (2 at 2.21, 2 at 2.30 and 4 at 2.47 Å) and half has 8 O (4 at 2.27, 2 at 2.41 and 2 at 2.48 Å).", "Band gap (vdW-DF2): 0.20 eV, direct, at N."]}, "run_times": {"this_calculation": ["The learned potential PET-OMat, first guess at the structure, which DFT may not use (80 atoms): 12 s on 4 vCPUs (Intel Xeon).", "VASP, vdW-DF2 single point, 12 runs (80 atoms): from 4.9 min (3×3×3 k-mesh, light settings) to 61 min (3×3×3 k-mesh, spin-polarised) on 32 vCPUs, summing to 4.5 h.", "The learned potential PET-OMat, finite-difference Hessian to precondition DFT's relaxation, 2 runs (80 atoms): 15 to 19 s each on 4 vCPUs.", "VASP, vdW-DF2 relaxation, 2 runs (80 atoms, 3×3×3 k-mesh, spin-polarised): 48 min (4 steps) and 5.0 h (6 steps) on 32 vCPUs.", "VASP, vdW-DF2 single point with band energies (80 atoms, 3×3×3 k-mesh, bands at 72 k-points, spin-polarised): 5.1 h on 32 vCPUs (AMD EPYC).", "Together these used 494 vCPU-hours."]}}